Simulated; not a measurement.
{"step": "Ru(Me-amd)2(CO)2* → Ru(Me-amd)(CO)2* + Me-amd*", "covered_by": "NH*, 9 in the cell, or 5.7 a nm²", "abbreviations": {"Me-amd": "N,N'-dimethylacetamidinate, C4H9N2"}, "face": "Ru(0001)", "about": "Part of a network of reactions for the thermal atomic layer deposition of Ru on itself. The slab was cut from the crystal at rev-vdW-DF2's lattice (a = 2.711, c = 4.276 Å), and is 6.4 Å thick, with its lowest 50% of atoms held. In rev-vdW-DF2's tests of this slab with Cl, CO and an adatom, a finer k-mesh than the energies' moved an energy of adsorption by up to 0.01 eV (0.5%), a wider cell (where the site was the same) by 0.01 eV (0.6%), and more held layers by 0.07 eV (3.3%), where the percentages are of those energies' mean size.", "method": "Plane-wave PAW DFT in our DFT code. rev-vdW-DF2 made the structures and vibrations, from starts that learned potentials proposed, and r²SCAN+rVV10, optB88-vdW and RPBE are single points on those structures. optB88-vdW is close kin to rev-vdW-DF2, so their agreement shows little. RPBE has no dispersion, so it binds large fragments too weakly, to the slab and to each other. A star marks what is adsorbed. Energies are electronic, with no zero-point energy unless they say so. PET-MAD ran with D3 dispersion. The slab is Ru100, with its lowest 50 atoms held, in a cell of 1.59 nm² by 27.5 Å, with a dipole correction. Its k-mesh is 2×2 shifted for structures and 3×3 shifted for energies, which are extrapolated from a Gaussian smearing of 0.2 eV. Each energy had a search for lower electronic states. rev-vdW-DF2's also tested for a magnet, and the other methods have spin only where it found one. In a bond or a structure the slab's atoms are marked (s) and the layer's (l), and z is from the slab's highest atom under the layer alone. Atoms count as bonded within 1.22 times the sum of their covalent radii plus 0.1 Å, and hollows of different stacking aren't told apart. Wavenumbers are with the slab held still, so by the reduced mass the stretch of a bond to one of its atoms is too low, by up to about half where that atom is much the lighter. The layer is held still too, so the stretch of a heavy atom's bond to one of its light atoms can be several times too low. The layer's copies are spectators, and whatever the equation names is added to them. Every structure has that same count, which stay whole on the slab but are arranged anew, and its energy is taken against the layer alone, as its own search arranged it, which needn't be the lowest way. What is added can squeeze the spectators into the rest of a small cell, which can cost more than on a wide face at this coverage. Only a metal atom that is added, bare or in a complex, may bond to spectators, and not if one of its ligands is their like. Any other bond to one counts as another species, and so as another step. Whether such a layer would form, or last at a process's temperature, isn't tested here. Each reactant and product is at its lowest found, in a cell of its own with the whole layer. But Ru(Me-amd)2(CO)2* was sought by landing the free molecule, so a lower form may lie behind a barrier. A path may pass through such a form, and the values still count from the given one.", "the_layer_alone_in_rev-vdW-DF2": {"copies_by_their_bonds": {"N to 3 Ru": 9}}, "search": "The learned potential PET-MAD began 32 scans, tried tops in 112 further arrangements of the spectators, and refined the lowest. A further search put DFT's top on the clean face among the spectators. Another search began from a low pose of Ru(Me-amd)2(CO)2* that DFT had relaxed. DFT tried only the lowest few paths, and a lower one may exist. Moves between sites, of the spectators too, are taken to be faster than the step.", "known_errors": ["Against 15 barriers of small molecules on Ru, Rh, Ir and NiAl, derived from measurements (three are those of functionals that match molecular beams, one of them RPBE), the mean absolute error was 0.41 eV (46% of the mean size) in rev-vdW-DF2, 0.50 (55%) in r²SCAN+rVV10, 0.35 (39%) in optB88-vdW and 0.16 (18%) in RPBE. On average rev-vdW-DF2 put the 7 from the gas 0.56 eV (77%) too low, the 5 splittings on the surface 0.29 eV (31%) too low and the 3 recombinations 0.28 eV (22%) too high. In rev-vdW-DF2, 29 differences between them of over 0.2 eV (0.87 on average) were 58% off, and 86% had the right sign. So rev-vdW-DF2 missed our pass mark (0.2 eV and 25%, with differences under 50% off and 85% right in sign). RPBE met it. Trends between faces are barely tested. No measured case had a halogen, a precursor or a large ligand, or was on Mo or a silicide.", "In all 26 whole reactions that were checked against tabulated enthalpies (of metal halides, carbonyls and RuO₄), all four methods put the way from the gaseous precursor to the film too far uphill, by a mean 1.6 to 1.9 eV a molecule (47% to 57% of the mean size). Their spread doesn't show this error, and how it's shared among the steps is unknown.", "That check is of clean faces. Among spectators only two values were checked, water's binding among O on Ru and CO's barrier to burning among O on Rh (with 0.44 of a layer, against the measured 0.5), and the mean absolute error was 0.18 eV (20% of the mean size) in rev-vdW-DF2, 0.33 (37%) in r²SCAN+rVV10, 0.18 (21%) in optB88-vdW and 0.27 (30%) in RPBE. These are too few for a pass.", "A lower arrangement may exist. A fragment that is no step's reactant has seldom had such a start.", "Of 161 random states and tops on covered faces, a search twice as long from another seed found one lower by over 0.1 eV for 29 (18%), by 1.12 eV at most, and only a higher one for 25. It found one for 1 of the 2 that had none.", "In 14 random cases with no spin in the narrower cells, VASP's r²SCAN+rVV10 gave the saddles' heights over their two ends within 0.008 eV of this program's on average (1.0% of their mean size), and 0.04 eV at worst."], "outcome": "The top is a saddle that was converged on DFT's forces, with a negative curvature along its mode. DFT relaxations from its two sides gave the structures before and after it. Those could stop at 0.05 eV/Å, so either may be a shelf and no true minimum.", "top_above_the_reactants_eV": {"covered": {"rev-vdW-DF2": 0.65, "r²SCAN+rVV10": 0.68, "optB88-vdW": 0.65, "RPBE": 0.57, "range": "0.11 eV, 17% of their mean size (0.03 eV without RPBE)"}, "clean": {"rev-vdW-DF2": 0.33, "r²SCAN+rVV10": 0.4, "optB88-vdW": 0.22, "RPBE": -0.04}}, "top_above_the_free_molecule_eV": {"covered": {"rev-vdW-DF2": -2.71, "r²SCAN+rVV10": -3.44, "optB88-vdW": -2.63, "RPBE": 1.51, "range": "4.95 eV, 192% of their mean size (0.81 eV without RPBE)", "signs": "differ, but only by RPBE's"}, "clean": {"rev-vdW-DF2": -4.39, "r²SCAN+rVV10": -5.13, "optB88-vdW": -4.39, "RPBE": -0.83}}, "rise_of_the_top_from_the_clean_face_eV": {"rev-vdW-DF2": 1.68, "r²SCAN+rVV10": 1.69, "optB88-vdW": 1.76, "RPBE": 2.33, "range": "0.65 eV, 35% of their mean size (0.08 eV without RPBE)", "signs": "agree"}, "entrance": "PET-MAD pressed the molecule through the layer onto the slab and lifted it off in several ways, and DFT relaxed only the highest point of the lowest one or two, with the height of its centre held and springs that keep its bonds from stretching far, which can raise it. A point whose layer then moved by over 0.8 Å is passed over, so the easiest way in may be lower. It lay 3.5 Å from the slab, and at -0.46 eV against the free molecule in rev-vdW-DF2. So no clear barrier over the gas was seen, but the potential may hide one further in.", "rates": {"about": "By transition-state theory, at kT/h over the highest in free energy of the top and the two sides, with no tunnelling, diffusion or count of equivalent paths. Where two fragments meet, a constant is per site, and is to be multiplied by both coverages. The adsorbate's atoms vibrate harmonically on a rigid slab, with imaginary modes and those under 50 cm⁻¹ raised to that, which understates the entropy of what is loosely bound. They leave out the layer's own vibrations and the entropy of its arrangements. The products apart have no energy here, so no rise to them is counted.", "°C": [200, 300, 400], "forward": {"rev-vdW-DF2_zero_point_change_to_the_top_eV": -0.03, "rev-vdW-DF2_prefactor_over_the_top_at_300_°C_per_s": "1.4e+13", "log10_rate_constant_per_s": {"rev-vdW-DF2": [6.6, 7.8, 8.6], "r²SCAN+rVV10": [6.2, 7.5, 8.4], "optB88-vdW": [6.5, 7.7, 8.5], "RPBE": [7.4, 8.4, 9.2], "range": [1.2, 0.9, 0.8], "range_without_RPBE": [0.4, 0.3, 0.2]}}, "from_the_gas": {"about": "Of an ideal gas that is trapped at every collision, and then either leaves or takes this step, on 15 sites a nm². It assumes a free way to where the path begins, which may be a ready hole in the layer, so the real chance may be orders of magnitude lower.", "collisions_per_site_and_s_at_10_Pa": [4500.0, 4100.0, 3700.0], "log10_chance_per_collision_if_the_way_in_is_free": {"rev-vdW-DF2": [0.0, 0.0, 0.0], "r²SCAN+rVV10": [0.0, 0.0, 0.0], "optB88-vdW": [0.0, 0.0, 0.0], "RPBE": [-28.8, -25.9, -23.9], "range": [28.8, 25.9, 23.9], "range_without_RPBE": [0.0, 0.0, 0.0]}}}, "in_rev-vdW-DF2": {"apart": {"Ru(Me-amd)2(CO)2*": "Ru to 2 Ru; N to 1 Ru (×3); H to 1 Ru; N to 2 Ru; C to 1 Ru"}, "along_the_path": {"before": {"eV_against_the_top_on_the_structures_mesh": -0.64, "parting_Ru1–N12_Å": 2.19, "bonded": "Ru to 2 Ru; N to 1 Ru (×3); H to 1 Ru; N to 2 Ru; C to 1 Ru"}, "top": {"eV_against_the_top_on_the_structures_mesh": 0.0, "parting_Ru1–N12_Å": 3.29, "bonded": "Ru to 2 Ru; N to 1 Ru (×3); N to 2 Ru; C to 1 Ru"}, "after": {"eV_against_the_top_on_the_structures_mesh": -0.01, "parting_Ru1–N12_Å": 3.41, "bonded": "Ru to 3 Ru; N to 1 Ru (×2); N to 2 Ru (×2); C to 1 Ru"}}, "at_the_top": {"bonds_to_the_slab_Å": {"Ru1–Ru(s)": [2.64, 2.71], "N6–Ru(s)": [2.11], "N12–Ru(s)": [2.16], "N21–Ru(s)": [2.13, 2.28], "N27–Ru(s)": [2.15], "C34–Ru(s)": [2.07]}, "own_bonds_Å": {"C2–N6": 1.46, "N6–C7": 1.32, "C7–C8": 1.51, "C7–N12": 1.36, "N12–C13": 1.48, "C17–N21": 1.47, "Ru1–C22": 2.11, "N21–C22": 1.43, "C22–C23": 1.51, "Ru1–N27": 2.13, "C22–N27": 1.4, "N27–C28": 1.47, "Ru1–C32": 1.86, "C32–O33": 1.18, "Ru1–C34": 1.97, "C34–O35": 1.2}, "bader_charge_e": -1.23, "bader_charges_e": {"Ru1": 0.58, "C2": 0.33, "N6": -1.09, "C7": 0.99, "C8": 0.0, "N12": -1.04, "C13": 0.3, "C17": 0.32, "N21": -0.97, "C22": 0.62, "C23": 0.04, "N27": -0.98, "C28": 0.31, "C32": 0.79, "O33": -1.16, "C34": 0.67, "O35": -1.15}, "work_function_eV": {"the_layer_alone": 3.68, "with_it": 3.37}, "wavenumbers_cm-1": "6i 54 59 84 87 105 109 113 129 139 143 152 160 179 188 200 209 220 229 231 265 272 280 298 304 327 346 370 376 382 399 406 425 458 462 463 487 497 507 524 534 538 555 575 604 741 796 917 952 997 1005 1008 1012 1053 1064 1074 1078 1086 1089 1098 1115 1121 1127 1223 1295 1315 1339 1349 1362 1363 1379 1382 1387 1404 1408 1417 1419 1421 1432 1434 1446 1450 1459 1473 1495 1658 1860 2735 2826 2895 2897 2904 2907 2911 2944 2950 2976 2984 2996 3017 3023 3031 3038 3053 3073", "to_the_nearest_spectators_Å": ["H5–H(l) 2.30", "O35–H(l) 2.54", "H30–N(l) 2.54"], "structure_Å": "Ru1 0.00 0.00 2.13; C2 -4.14 2.56 2.71; H3 -4.89 2.00 2.11; H4 -4.07 2.06 3.69; H5 -4.54 3.58 2.85; N6 -2.87 2.57 1.99; C7 -1.81 3.07 2.60; C8 -1.91 3.58 4.03; H9 -1.57 2.82 4.75; H10 -1.29 4.47 4.17; H11 -2.94 3.85 4.29; N12 -0.63 3.22 1.93; C13 0.51 3.63 2.78; H14 1.44 3.36 2.27; H15 0.50 3.11 3.75; H16 0.51 4.72 2.95; C17 -3.45 -0.55 2.46; H18 -4.14 0.02 1.80; H19 -3.11 0.18 3.22; H20 -4.07 -1.34 2.92; N21 -2.30 -1.11 1.74; C22 -1.31 -1.57 2.65; C23 -1.70 -1.98 4.05; H24 -2.23 -2.95 4.04; H25 -0.82 -2.09 4.69; H26 -2.35 -1.25 4.53; N27 -0.17 -2.12 2.06; C28 0.70 -2.95 2.90; H29 0.95 -2.46 3.86; H30 1.63 -3.13 2.35; H31 0.21 -3.93 3.09; C32 0.12 0.56 3.91; O33 0.23 0.90 5.03; C34 1.95 -0.10 1.91; O35 2.91 -0.25 2.63; Ru(s) -1.51 -0.03 -0.11; Ru(s) 1.42 0.00 -0.09; Ru(s) -2.83 2.34 -0.11; Ru(s) -0.09 2.35 0.03; Ru(s) -2.75 -2.30 0.02; Ru(s) -0.02 -2.35 -0.08; H(l) -5.55 5.55 2.21; H(l) 5.18 0.77 2.17; N(l) 3.94 -3.09 1.28"}}, "notes": ["The two faces' tops are bound in unlike ways, so their difference includes a change of path.", "Where a top lies below the reactants or the products, the barrier is only the rise to the higher of those.", "In RPBE the reactant lies above the free molecule at this structure, so barriers and rates from that state mean little there."], "run_times": ["a search for a fragment's layers with the learned potential PET-MAD (162 atoms): 2,599 s on 16 vCPUs (AMD EPYC).", "anneals by molecular dynamics, and relaxations with a learned potential, and not DFT (118 atoms): 104 s on one shared H100.", "relaxations with a learned potential, and not DFT (118 atoms): 1 s on one shared H100.", "rev-vdW-DF2 relaxation of a slab in our DFT code, 4 runs (118 atoms): 101 to 317 s each on 16 vCPUs (AMD EPYC, Intel Xeon).", "rev-vdW-DF2 single point on a slab in our DFT code, with a search for lower electronic states, 3 runs (118 atoms): 50 to 2,722 s each on 16 vCPUs (AMD EPYC, Intel Xeon).", "a search for a fragment's poses with the learned potential PET-MAD (135 atoms): 962 s on 16 vCPUs (AMD EPYC).", "a search for a step's saddles with the learned potential PET-MAD, 5 runs (135 to 153 atoms): 714 to 7,462 s each on 16 vCPUs (AMD EPYC, Intel Xeon).", "a search for a fragment's poses among spectators with the learned potential PET-MAD (153 atoms): 2,293 s on 16 vCPUs (AMD EPYC).", "rev-vdW-DF2 search for a saddle and its ends in our DFT code, with the learned potential PET-MAD choosing the steps, 3 runs (153 atoms): 2,048 to 7,908 s each on 16 vCPUs (AMD EPYC, Intel Xeon).", "r²SCAN+rVV10 single point on a slab in our DFT code, with a search for lower electronic states, 2 runs (118 to 153 atoms): 401 to 657 s each on 16 vCPUs (AMD EPYC, Intel Xeon).", "optB88-vdW single point on a slab in our DFT code, with a search for lower electronic states, 2 runs (118 to 153 atoms): 131 to 231 s each on 16 vCPUs (AMD EPYC, Intel Xeon).", "RPBE single point on a slab in our DFT code, with a search for lower electronic states, 2 runs (118 to 153 atoms): 74 to 118 s each on 16 vCPUs (AMD EPYC).", "a run of our DFT code that needed more memory (153 atoms): 484 s on 16 vCPUs (AMD EPYC).", "rev-vdW-DF2 single point on a slab in our DFT code, with a search for lower electronic states (153 atoms): 650 s on 32 vCPUs (Intel Xeon).", "rev-vdW-DF2 force constants of an adsorbate by finite differences in our DFT code, 6 runs (153 atoms): 1,938 to 5,080 s each on 16 vCPUs (AMD EPYC, Intel Xeon)."]}